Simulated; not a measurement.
{"formula": "Li2CaTa2O7", "space_group": "Cmcm", "property": "Bader charges", "method": {"name": "r²SCAN, with Bader's analysis of the density", "program": "our DFT code", "known_error": "In our tests on over 100 crystals, our DFT code's and VASP's mean charges of an element differed by 0.01 e in the median, and by about 0.3 e at most, in perchlorates, where our DFT code's match a calculation with all the electrons."}, "notes": ["Sites are numbered by element in the order of the structure's list, and are given only where an element's atoms differ by 0.05 e or more.", "A Bader charge is not an oxidation state: in a salt it's usually smaller, and in an alloy it also counts how the atoms share the space.", "Our own script averages the atoms' charges, and gives any maximum of the density on a bond between two like atoms of a non-metal or metalloid to those atoms.", "The values leave out spin–orbit coupling.", "The remaining notes are on the crystal's structure and ground state.", "A real form can lie above another if it is made at high pressure or temperature. DFT can also misrank two forms, as r²SCAN puts rutile above anatase, and hcp Co above bcc.", "In a wide-gap oxide of Ti, V, Nb, Ta, Mo or W, the gap in r²SCAN is typically 0 to 15% below the measured edge of absorption, by our tests."], "caution": "The crystal's structure or ground state is in some doubt; see the notes after the results.", "structure": {"cell": {"a": 18.077, "b": 5.511, "c": 5.529}, "sites": [["Li", "8e", 0.237, 0, 0], ["Ca", "4c", 0, 0.2499, 0.25], ["Ta", "8g", 0.1127, 0.7461, 0.25], ["O", "4c", 0, 0.8312, 0.25], ["O", "8e", 0.1198, 0, 0], ["O", "8e", 0.4158, 0, 0], ["O", "8g", 0.2147, 0.6961, 0.25]], "relaxed_in": "r²SCAN", "starting_structure": "a calculated one from the Materials Project"}, "values": {"mean_charges_e": {"Li": 0.9, "Ca": 1.63, "Ta": 3.03, "O": -1.36}, "charges_of_unlike_sites_e": {"O1": -1.39, "O2": -1.33, "O3": -1.35, "O4": -1.36}, "mean_basin_volumes_Å3": {"Li": 3.1, "Ca": 11.7, "Ta": 9.0, "O": 14.6}}, "ground_state": {"method": "r²SCAN", "program": "our DFT code", "energy_above_hull_meV_per_atom": 6, "magnetic_order": "none"}, "notes_on_the_results": {"notes": ["The remaining notes are on the crystal's structure and ground state.", "The crystal lies 6 meV per atom above another structure of this formula, one from the Materials Project in space group Pnma."]}, "run_times": {"this_property": ["Our DFT code, r²SCAN single point with Bader charges (24 atoms, 189 k-points): 11 s on 16 vCPUs (AMD EPYC)."]}}